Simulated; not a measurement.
{"fragment": "Hf(MeCp)", "formula": "HfC6H7", "abbreviations": {"MeCp": "methylcyclopentadienyl, C6H7"}, "face": "HfN(100)", "about": "Part of a network of reactions for the thermal atomic layer deposition of HfN on itself. The slab was cut from the crystal at rev-vdW-DF2's lattice (a = 4.529 Å), and is 6.9 Å thick, with its lowest 50% of atoms held and Hf and N outermost. In rev-vdW-DF2 it had the lowest surface energy of 6 endings with the film's own formula, of 6 low-index faces that aren't polar, each in its smallest cell. In rev-vdW-DF2's tests of this slab with Cl, CO and an adatom, a finer k-mesh than the energies' moved an energy of adsorption by up to 0.02 eV (1.1%), a wider cell (where the site was the same) by 0.01 eV (0.6%), and more held layers by 0.07 eV (3.0%), where the percentages are of those energies' mean size. Its low work function can bring the program's warning of density in the vacuum, but 7.5 Å more vacuum moved the energies of NH₃, NH₂ and Br by at most 0.001 eV (0.1% of their binding). Vibrations are taken on a rigid slab, so by the reduced mass the stretch of a bond to one of its N, other than H's, can be a quarter or more too low.", "method": "Plane-wave PAW DFT. rev-vdW-DF2 made the structures and vibrations, from starts that learned potentials proposed, and r²SCAN+rVV10, optB88-vdW and RPBE are single points on those structures. optB88-vdW is close kin to rev-vdW-DF2, so their agreement shows little, and RPBE has no dispersion, so it binds large fragments too weakly. A star marks what is adsorbed. Each fragment is alone in its cell on a clean face, where a film that grows is crowded and rough. Energies are electronic, with no zero-point energy unless they say so. The slab is Hf40N40, with its lowest 40 atoms held, in a cell of 1.03 nm² by 25 Å, with a dipole correction. Its k-mesh is 2×2 shifted for structures and 3×3 for energies, which are extrapolated from a Gaussian smearing of 0.2 eV. Each energy had a search for lower electronic states. rev-vdW-DF2's also tested for a magnet, and the other methods have spin only where it found one. Free molecules and solids were relaxed in rev-vdW-DF2 too, in cells and meshes of their own, and each method has one cutoff for them and the slab. Atoms count as bonded within 1.22 times the sum of their covalent radii plus 0.1 Å, and hollows of different stacking aren't told apart. Wavenumbers are with the slab held still, so by the reduced mass the stretch of a bond to one of its atoms is too low, by up to about half where that atom is much the lighter.", "search": "The learned potential PET-MAD relaxed 112 starts, which were made by docking it at random sites. It then tried 96 changes to the lowest. Another learned potential relaxed 144 more starts. DFT relaxed 4 of the proposed structures.", "known_errors": ["Against 9 binding energies of H, O and small molecules on Ru, Rh and Ir, derived from measurements, the mean absolute error was 0.33 eV (29% of the mean size) in rev-vdW-DF2, 0.49 (43%) in r²SCAN+rVV10, 0.33 (29%) in optB88-vdW and 0.29 (25%) in RPBE. In rev-vdW-DF2, all of them were too strong. RPBE's error is mostly that of NH₃ and two alkanes, which it binds too weakly or not at all. In rev-vdW-DF2, 7 differences between them of over 0.2 eV (0.61 on average) were 25% off, and 100% had the right sign. So rev-vdW-DF2 missed our pass mark (0.2 eV and 25%, with differences under 50% off and 85% right in sign). Trends between faces are barely tested. No measured case had a halogen, a precursor or a large ligand, or was on Mo or a compound.", "In all 26 whole reactions that were checked against tabulated enthalpies (of metal halides, carbonyls and RuO₄), all four methods put the way from the gaseous precursor to the film too far uphill, by a mean 1.6 to 1.9 eV a molecule (47% to 57% of the mean size). Their spread doesn't show this error, and how it's shared among the steps is unknown.", "A random 75 early fragments were searched again, about three times as hard and from another seed. In rev-vdW-DF2 that found a state over 0.1 eV lower (3% of a mean formation energy) in 6 of them, by at most 0.8 eV. The larger ones among them had had about 50 to 65 starts on PET-MAD, where later ones have 112."], "first_starts_that_became_something_else_on_PET-MAD": {"HfH(cyclo[C(CH3)CHCCHCH])*": 1}, "formation_energy_eV": {"reaction": "Hf(solid) + 6 CH4(g) → Hf(MeCp)* + 8.5 H2(g)", "rev-vdW-DF2": 5.67, "r²SCAN+rVV10": 6.15, "optB88-vdW": 5.48, "RPBE": 7.04, "range": "1.56 eV, 26% of their mean size (0.67 eV without RPBE)", "signs": "agree"}, "in_rev-vdW-DF2": {"bonded": "Hf to 4 Hf and 1 N", "bonds_to_the_slab_Å": {"Hf1–N(s)": [2.12], "Hf1–Hf(s)": [3.12, 3.12, 3.16, 3.17]}, "own_bonds_Å": {"Hf1–C6": 2.54, "C2–C6": 1.5, "Hf1–C7": 2.52, "C6–C7": 1.42, "Hf1–C9": 2.49, "C7–C9": 1.42, "Hf1–C11": 2.49, "C9–C11": 1.42, "Hf1–C13": 2.51, "C6–C13": 1.42, "C11–C13": 1.43}, "bader_charge_e": 0.22, "bader_charges_e": {"Hf1": 0.89, "C2": 0.04, "C6": -0.12, "C7": -0.17, "C9": -0.17, "C11": -0.18, "C13": -0.17}, "work_function_eV": {"clean": 2.87, "with_it": 3.41}, "d_band_centre_of_the_bonded_atoms_when_clean_eV": 1.44, "moment_of_the_cell_μB": 1.3, "largest_move_of_a_slab_atom_Å": 0.1, "wavenumbers_cm-1": "37 41 45 81 86 112 123 160 273 274 323 348 591 597 626 743 747 805 823 843 924 963 1009 1019 1032 1053 1221 1226 1349 1356 1367 1388 1426 1441 1479 2921 2972 2989 3120 3123 3137 3150", "poses_and_their_eV_above_it_on_the_structures_mesh": [["Hf to 4 Hf and 1 N", 0.0], ["Hf to 4 Hf and 1 N; C to 1 Hf", 0.13]], "structure_Å": "Hf1 0.00 0.00 2.06; C2 2.78 1.09 4.02; H3 3.43 0.42 3.44; H4 2.78 2.08 3.53; H5 3.23 1.21 5.02; C6 1.38 0.55 4.13; C7 0.19 1.31 4.21; H8 0.13 2.39 4.18; C9 -0.91 0.41 4.35; H10 -1.96 0.69 4.46; C11 -0.39 -0.91 4.34; H12 -0.97 -1.83 4.45; C13 1.02 -0.82 4.20; H14 1.72 -1.66 4.17; Hf(s) -2.12 1.02 -0.06; Hf(s) 0.99 2.06 -0.06; Hf(s) 2.03 -1.06 -0.06; Hf(s) -1.08 -2.09 -0.06; N(s) -0.05 -0.02 -0.06"}, "run_times": ["a search for a fragment's poses with the learned potential PET-MAD (94 atoms): 425 s on 16 vCPUs (AMD EPYC).", "relaxations with a learned potential, and not DFT (94 atoms): 26 s on one shared H100.", "rev-vdW-DF2 relaxation of a slab, 5 runs (80 to 94 atoms): 41 to 1,022 s each on 16 vCPUs (AMD EPYC, Intel Xeon).", "rev-vdW-DF2 single point on a slab, with a search for lower electronic states, 3 runs (80 to 94 atoms): 50 to 1,583 s each on 16 vCPUs (AMD EPYC, Intel Xeon).", "r²SCAN+rVV10 single point on a slab, with a search for lower electronic states, 2 runs (80 to 94 atoms): 185 to 3,880 s each on 16 vCPUs (AMD EPYC, Intel Xeon).", "optB88-vdW single point on a slab, with a search for lower electronic states, 2 runs (80 to 94 atoms): 68 to 1,052 s each on 16 vCPUs (AMD EPYC).", "RPBE single point on a slab, with a search for lower electronic states, 2 runs (80 to 94 atoms): 60 to 544 s each on 16 vCPUs (AMD EPYC, Intel Xeon).", "rev-vdW-DF2 force constants of an adsorbate by finite differences in the DFT code, 3 runs (94 atoms): 1,466 to 2,466 s each on 16 vCPUs (AMD EPYC, Intel Xeon)."]}